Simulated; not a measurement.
{"formula": "C7H11NO5", "space_group": "P-1", "property": "refractive index and optical absorption", "method": {"name": "r²SCAN+rVV10 by independent particles, moved to HSE06's gap, without excitons, local fields, phonons or spin–orbit coupling", "program": "dft", "known_error": "In our tests on three crystals of molecules or rare-gas atoms the refractive index was 6 to 9% too high, partly because their relaxed cells are denser than the measured ones."}, "notes": ["Local fields, which are strong in a molecule or a molecular ion, would lower the index most along its bonds, and can halve the birefringence, though they hardly changed a carbonate's.", "The onsets rest on HSE06's gap, which is too narrow in such crystals, and leave out excitons, which lower a real edge and so take back much of that error, or reverse it. In our two tests, that gap lay 0.3 and 0.4 eV above the measured edge of absorption.", "Coordinates of k are in the reciprocal axes of the conventional cell.", "The remaining notes are on the crystal's structure and ground state.", "In a crystal of molecules, the gap in r²SCAN+rVV10 was typically 35 to 45% narrower than by G₀W₀ in our tests."], "values": {"refractive_index_at_long_wavelengths": 1.7, "electronic_permittivity": 2.89, "refractive_index_at_589_nm": 1.74, "refractive_index_at_589_nm_by_polarisation": {"at 7° from a": 1.55, "at 37° from c": 1.79, "at 51° from b": 1.87}, "birefringence_at_long_wavelengths": 0.283, "birefringence_at_589_nm": 0.317, "abbe_number": 21, "onset_of_direct_absorption_at_1_per_μm_eV": 3.84, "onset_above_band_gap_eV": 0.06, "onset_of_direct_absorption_at_10_per_μm_eV": 4.19, "direct_absorption_at_589_nm_per_μm": 0, "efficiency_of_an_ideal_solar_cell_0.5_μm_thick_by_direct_absorption_percent": 0.2}, "structure": {"cell": {"a": 6.58, "b": 6.964, "c": 9.688, "alpha": 73.51, "beta": 80.11, "gamma": 73.94}, "sites": [["C", "2i", 0.0343, 0.2064, 0.0454], ["C", "2i", 0.1975, 0.7381, 0.8883], ["C", "2i", 0.2052, 0.0345, 0.6879], ["C", "2i", 0.2251, 0.1316, 0.541], ["C", "2i", 0.2544, 0.7114, 0.6386], ["C", "2i", 0.2623, 0.011, 0.4414], ["C", "2i", 0.2751, 0.8015, 0.4919], ["H", "2i", 0.1421, 0.5414, 0.1787], ["H", "2i", 0.174, 0.1193, 0.7702], ["H", "2i", 0.225, 0.3889, 0.3958], ["H", "2i", 0.2539, 0.5716, 0.908], ["H", "2i", 0.2647, 0.5487, 0.6838], ["H", "2i", 0.295, 0.7944, 0.9413], ["H", "2i", 0.2779, 0.0816, 0.3262], ["H", "2i", 0.3034, 0.706, 0.4167], ["H", "2i", 0.3618, 0.5642, 0.2038], ["H", "2i", 0.3519, 0.2503, 0.8795], ["H", "2i", 0.4074, 0.8813, 0.1316], ["O", "2i", 0.0708, 0.3118, 0.9181], ["O", "2i", 0.164, 0.0642, 0.1173], ["O", "2i", 0.2079, 0.3333, 0.5052], ["O", "2i", 0.269, 0.4671, 0.2303], ["O", "2i", 0.5038, 0.7475, 0.1668], ["N", "2i", 0.2229, 0.8301, 0.7324]], "relaxed_in": "r²SCAN+rVV10", "starting_structure": "a measured one from the Crystallography Open Database"}, "ground_state": {"method": "r²SCAN+rVV10", "program": "dft", "energy_above_hull_meV_per_atom": 162, "magnetic_order": "none"}, "notes_on_the_results": {"notes": ["Every transition is moved up by 0.85 eV, which makes the least direct gap 3.82 eV, as in HSE06. The band gap in HSE06 is 3.78 eV, and without phonons nothing is absorbed between the two.", "The transition across r²SCAN+rVV10's least direct gap, at the zone-boundary point k = (0, 0, 0.5), is forbidden or nearly so: its Kane energy 2|p|²/m is under 0.01 eV. The first transition at that point whose mean Kane energy is 1 eV or more lies 0.54 eV higher.", "Some polarisation reaches 1 per μm at 3.82 eV, and at 4.67 eV all of them do, a spread of 0.86 eV. The first polarisation lies at 20° from b and the last at 26° from a, 89° apart.", "Up to 11 eV, the mean ε₂, smoothed by 0.1 eV, has peaks of 2.7 at 4.4 eV, 2.2 at 5.7 eV and 2.9 at 7.7 eV.", "The remaining notes are on the crystal's structure and ground state.", "Its volume ends 6% smaller than in the measured structure from which it began. The calculation leaves out thermal and zero-point expansion."]}, "run_times": {"this_property": ["HSE06 single point with band energies (48 atoms, 32 k-points, bands at 5 k-points): 26 s on 32 vCPUs (Intel Xeon).", "r²SCAN+rVV10 single point with independent-particle optics (48 atoms, 48 k-points, 12-point k-mesh for the optics, 180 bands, k·p interpolation between the k-points): 47 s on 16 vCPUs (Intel Xeon).", "r²SCAN+rVV10 single point with independent-particle optics (48 atoms, 48 k-points, 1 k-point for the optics, 65 empty bands): 24 s on 16 vCPUs (Intel Xeon).", "Together these used 33 vCPU-minutes."]}}